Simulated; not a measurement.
{"step": "Ti(CH3CH(CH3)O)4* + H* → Ti(CH3CH(CH3)O)3* + CH3CH(CH3)OH*", "face": "C54-TiSi₂(111)", "about": "Part of a network of reactions for the thermal atomic layer deposition of TiSi2 on itself. The slab was cut from the crystal at rev-vdW-DF2's lattice (a = 4.805, b = 8.267, c = 8.541 Å), and is 6.9 Å thick, with its lowest 42% of atoms held and Si outermost. In rev-vdW-DF2 it had the lowest surface energy of 26 endings of 9 low-index faces that aren't polar, each in its smallest cell, at chemical potentials midway between those of the film's equilibria with its two neighbouring solids. In rev-vdW-DF2's tests of this slab with Cl, CO and an adatom, a finer k-mesh than the energies' moved an energy of adsorption by up to 0.01 eV (1.1%), a wider cell (where the site was the same) by 0.006 eV (0.5%), and more held layers by 0.04 eV (3.5%), where the percentages are of those energies' mean size. The film is taken to be this form of the crystal, though it may grow in another, or be amorphous.", "method": "Plane-wave PAW DFT in our DFT code. rev-vdW-DF2 made the structures and vibrations, from starts that learned potentials proposed, and r²SCAN+rVV10, optB88-vdW and RPBE are single points on those structures. optB88-vdW is close kin to rev-vdW-DF2, so their agreement shows little, and RPBE has no dispersion, so it binds large fragments too weakly. A star marks what is adsorbed. Each fragment is alone in its cell on a clean face, where a film that grows is crowded and rough. Energies are electronic, with no zero-point energy unless they say so. The slab is Ti32Si64, with its lowest 40 atoms held, in a cell of 1.82 nm² by 25 Å, with a dipole correction. Its k-mesh is 2×2 shifted for structures and 2×2 shifted for energies, which are extrapolated from a Gaussian smearing of 0.2 eV. Each energy had a search for lower electronic states. rev-vdW-DF2's also tested for a magnet, and the other methods have spin only where it found one. Wavenumbers are with the slab held still, so by the reduced mass the stretch of a bond to one of its atoms is too low, by up to about half where that atom is much the lighter. Reactants and products are each at their lowest found, and apart, from runs that aren't among those timed here. For a metal complex that any cycle doses, a whole silane, H2, O2, O3 and N2O, that is only among the forms in which it lands from the gas. Atoms count as bonded within 1.22 times the sum of their covalent radii plus 0.1 Å, and hollows of different stacking aren't told apart.", "search": "The learned potential PET-MAD began 18 scans and 40 guesses with the bonds half made, and refined the lowest, which it also tried at 24 other places. Another learned potential climbed from 32 copies of the lowest tops. DFT tried 2 of the lowest paths, and a lower one may exist. Moves between sites and conformers are taken to be faster than the step. One calculator jumped between all these structures, which is the likely cause of any warning on its trajectory's energy.", "known_errors": ["Against 15 barriers of small molecules on Ru, Rh, Ir and NiAl, derived from measurements (three are those of functionals that match molecular beams, one of them RPBE), the mean absolute error was 0.41 eV (46% of the mean size) in rev-vdW-DF2, 0.50 (55%) in r²SCAN+rVV10, 0.35 (39%) in optB88-vdW and 0.16 (18%) in RPBE. On average rev-vdW-DF2 put the 7 from the gas 0.56 eV (77%) too low, the 5 splittings on the surface 0.29 eV (31%) too low and the 3 recombinations 0.28 eV (22%) too high. In rev-vdW-DF2, 29 differences between them of over 0.2 eV (0.87 on average) were 58% off, and 86% had the right sign. So rev-vdW-DF2 missed our pass mark (0.2 eV and 25%, with differences under 50% off and 85% right in sign). RPBE met it. Trends between faces are barely tested. No measured case had a halogen, a precursor or a large ligand, or was on Mo or a silicide.", "In all 26 whole reactions that were checked against tabulated enthalpies (of metal halides, carbonyls and RuO₄), all four methods put the way from the gaseous precursor to the film too far uphill, by a mean 1.6 to 1.9 eV a molecule (47% to 57% of the mean size). Their spread doesn't show this error, and how it's shared among the steps is unknown.", "A random 162 steps were searched again on PET-MAD alone, about three times as hard and from another seed. In rev-vdW-DF2 its top was over 0.1 eV lower (about 14% of a typical barrier) in 24, and that much higher in 11. Only 10 of the lower ones were converged saddles that lead to the products, and those were at most 0.5 eV lower.", "As a test of the program alone, VASP made r²SCAN+rVV10 single points on the same structures for 1099 steps of smaller fragments without spin. Its barriers differed from our DFT code's by a mean 0.004 eV (0.6% of their mean size), and by at most 0.03."], "outcome": "The top is a saddle that was converged on DFT's forces, with a negative curvature along its mode. DFT relaxations from its two sides gave the structures before and after it. Those could stop at 0.05 eV/Å, so either may be a shelf and no true minimum. It's the highest point of a path of several stages, not all of which DFT followed.", "top_above_the_reactants_eV": {"rev-vdW-DF2": 1.81, "r²SCAN+rVV10": 1.93, "optB88-vdW": 1.85, "RPBE": 1.87, "range": "0.12 eV, 6% of their mean size (0.12 eV without RPBE)"}, "reaction_energy_eV": {"rev-vdW-DF2": 0.78, "r²SCAN+rVV10": 0.93, "optB88-vdW": 0.92, "RPBE": 0.34, "range": "0.59 eV, 79% of their mean size (0.15 eV without RPBE)", "signs": "agree"}, "rates": {"about": "By transition-state theory, at kT/h over the highest in free energy of the top and the two sides, with no tunnelling, diffusion or count of equivalent paths. Where two fragments meet, a constant is per site, and is to be multiplied by both coverages. The adsorbate's atoms vibrate harmonically on a rigid slab, with imaginary modes and those under 50 cm⁻¹ raised to that, which understates the entropy of what is loosely bound.", "°C": [200, 300, 400], "forward": {"rev-vdW-DF2_zero_point_change_to_the_top_eV": -0.09, "rev-vdW-DF2_prefactor_over_the_top_at_300_°C_per_s": "1.0e+13", "log10_rate_constant_per_s": {"rev-vdW-DF2": [-5.4, -2.2, 0.2], "r²SCAN+rVV10": [-6.7, -3.2, -0.7], "optB88-vdW": [-5.8, -2.5, -0.1], "RPBE": [-6.0, -2.6, -0.3], "range": [1.3, 1.0, 0.9], "range_without_RPBE": [1.3, 1.0, 0.9]}}, "backward": {"rev-vdW-DF2_zero_point_change_to_the_top_eV": -0.18, "rev-vdW-DF2_prefactor_over_the_top_at_300_°C_per_s": "6.0e+10", "log10_rate_constant_per_s": {"rev-vdW-DF2": [1.7, 3.3, 4.4], "r²SCAN+rVV10": [2.0, 3.5, 4.6], "optB88-vdW": [2.7, 4.1, 5.2], "RPBE": [-3.6, -1.1, 0.7], "range": [6.3, 5.2, 4.5], "range_without_RPBE": [1.0, 0.8, 0.8]}}}, "in_rev-vdW-DF2": {"apart": {"Ti(CH3CH(CH3)O)4*": "Ti to 2 Si and 1 Ti; O to 1 Si (×2)", "H*": "H to 1 Si and 1 Ti", "Ti(CH3CH(CH3)O)3*": "Ti to 3 Si and 1 Ti; O to 1 Si", "CH3CH(CH3)OH*": "O to 1 Si"}, "along_the_path": {"before": {"eV_against_the_top_on_the_structures_mesh": -0.96, "parting_Ti1–O12_Å": 1.79, "forming_O12–H46_Å": 3.61, "bonded": "Ti to 2 Si and 1 Ti; O to 1 Si; H to 1 Si and 1 Ti"}, "top": {"eV_against_the_top_on_the_structures_mesh": 0.0, "parting_Ti1–O12_Å": 1.95, "forming_O12–H46_Å": 1.43, "bonded": "Ti to 1 Si and 1 Ti; O to 1 Si; H to 1 Si"}, "after": {"eV_against_the_top_on_the_structures_mesh": -0.74, "parting_Ti1–O12_Å": 2.34, "forming_O12–H46_Å": 0.99, "bonded": "Ti to 2 Si and 1 Ti; O to 1 Si"}}, "at_the_top": {"bonds_to_the_slab_Å": {"Ti1–Si(s)": [2.92], "Ti1–Ti(s)": [3.25], "O23–Si(s)": [1.72], "H46–Si(s)": [1.72]}, "own_bonds_Å": {"C2–C6": 1.52, "C6–C8": 1.52, "Ti1–O12": 1.95, "C6–O12": 1.45, "C13–C17": 1.52, "C17–C19": 1.52, "Ti1–O23": 2.3, "C17–O23": 1.47, "C24–C28": 1.52, "C28–C30": 1.52, "Ti1–O34": 1.78, "C28–O34": 1.43, "C35–C39": 1.52, "C39–C41": 1.52, "Ti1–O45": 1.82, "C39–O45": 1.43}, "bader_charge_e": -0.46, "bader_charges_e": {"Ti1": 1.95, "C2": 0.03, "C6": 0.47, "C8": 0.02, "O12": -1.06, "C13": 0.01, "C17": 0.44, "C19": 0.03, "O23": -1.34, "C24": 0.02, "C28": 0.51, "C30": 0.03, "O34": -1.08, "C35": 0.02, "C39": 0.52, "C41": 0.02, "O45": -1.06}, "work_function_eV": {"clean": 4.68, "with_it": 3.87}, "d_band_centre_of_the_bonded_atoms_when_clean_eV": 1.13, "largest_move_of_a_slab_atom_Å": 0.37, "wavenumbers_cm-1": "1105i 36 42 49 51 54 58 69 78 84 86 87 93 100 104 114 123 139 148 171 185 195 199 215 220 234 236 240 249 258 278 289 301 315 329 342 395 400 410 422 426 442 455 488 500 570 604 611 621 795 808 839 850 890 897 897 898 899 906 912 913 913 924 956 984 1040 1081 1088 1094 1103 1110 1112 1127 1129 1142 1145 1156 1160 1301 1302 1306 1312 1315 1316 1322 1327 1340 1341 1342 1345 1358 1358 1361 1363 1416 1419 1421 1423 1424 1427 1428 1429 1435 1436 1437 1441 1448 1451 1453 1454 2845 2857 2883 2893 2932 2937 2938 2938 2941 2942 2952 2959 2997 3004 3006 3007 3009 3010 3011 3013 3016 3016 3018 3024 3025 3037 3041 3058", "structure_Å": "Ti1 0.00 0.00 2.03; C2 2.99 1.35 3.48; H3 2.52 2.17 2.93; H4 2.37 1.11 4.36; H5 3.97 1.69 3.83; C6 3.18 0.13 2.60; H7 3.79 0.42 1.73; C8 3.89 -1.00 3.34; H9 4.02 -1.88 2.69; H10 4.89 -0.66 3.65; H11 3.33 -1.30 4.24; O12 1.92 -0.35 2.07; C13 -3.63 -1.79 2.86; H14 -4.40 -2.02 3.61; H15 -4.02 -2.11 1.88; H16 -2.72 -2.37 3.08; C17 -3.33 -0.31 2.87; H18 -4.23 0.26 2.55; C19 -2.88 0.17 4.24; H20 -2.68 1.25 4.25; H21 -3.68 -0.03 4.97; H22 -1.98 -0.36 4.56; O23 -2.29 0.02 1.88; C24 -1.55 3.46 2.79; H25 -1.74 3.18 1.75; H26 -2.38 3.08 3.41; H27 -1.55 4.56 2.85; C28 -0.21 2.91 3.26; H29 0.59 3.44 2.70; C30 0.00 3.12 4.76; H31 -0.76 2.58 5.33; H32 -0.08 4.19 5.00; H33 0.99 2.77 5.07; O34 -0.09 1.53 2.94; C35 0.54 -2.07 5.08; H36 1.19 -2.75 5.65; H37 -0.46 -2.06 5.55; H38 0.96 -1.05 5.15; C39 0.44 -2.52 3.63; H40 1.45 -2.54 3.19; C41 -0.19 -3.90 3.49; H42 -1.19 -3.92 3.94; H43 -0.28 -4.17 2.42; H44 0.44 -4.65 3.98; O45 -0.33 -1.57 2.89; H46 2.31 -1.39 1.18; Ti(s) -0.44 1.15 -0.99; Si(s) 0.30 -1.19 -0.63; Si(s) -2.59 0.44 0.23; Si(s) 2.22 -2.66 0.03"}}, "notes": ["Whatever has over nine atoms other than H is in a wider cell than the rest. Each energy is taken against its own cell's clean slab."], "run_times": ["a search for a fragment's poses with the learned potential PET-MAD (141 atoms): 2,427 s on 16 vCPUs (Intel Xeon).", "a search for a step's saddles with the learned potential PET-MAD (142 atoms): 3,646 s on 16 vCPUs (AMD EPYC).", "rev-vdW-DF2 search for a saddle and its ends in our DFT code, with the learned potential PET-MAD choosing the steps, 2 runs (142 atoms): 685 to 3,454 s each on 16 vCPUs (AMD EPYC).", "rev-vdW-DF2 relaxation of a slab in our DFT code (96 atoms): 48 s on 16 vCPUs (AMD EPYC).", "rev-vdW-DF2 single point on a slab in our DFT code, with a search for lower electronic states, 3 runs (96 to 142 atoms): 31 to 402 s each on 16 vCPUs (AMD EPYC, Intel Xeon).", "r²SCAN+rVV10 single point on a slab in our DFT code, with a search for lower electronic states, 2 runs (96 to 142 atoms): 117 to 163 s each on 16 vCPUs (AMD EPYC).", "optB88-vdW single point on a slab in our DFT code, with a search for lower electronic states, 2 runs (96 to 142 atoms): 30 to 60 s each on 16 vCPUs (AMD EPYC).", "RPBE single point on a slab in our DFT code, with a search for lower electronic states, 2 runs (96 to 142 atoms): 22 to 31 s each on 16 vCPUs (AMD EPYC).", "searches for saddles and their ends with a learned potential, and not DFT (142 atoms): 27 s on one shared H100.", "rev-vdW-DF2 relaxation of a held top in our DFT code, with the learned potential PET-MAD choosing the steps (142 atoms): 145 s on 16 vCPUs (Intel Xeon).", "rev-vdW-DF2 force constants of an adsorbate by finite differences in our DFT code, 8 runs (142 atoms): 615 to 1,190 s each on 16 vCPUs (AMD EPYC)."]}